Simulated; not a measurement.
{"material": "amorphous Si₆₉Mg₂₃B₈ oxynitride with 5% N", "family": "silicate glasses and oxynitrides", "design": {"base": "Si", "second": "B", "second_percent": 8, "third": "Mg", "third_percent": 23, "fourth": null, "fourth_percent": 0, "nitrogen": 5}, "nominal_atomic_percent": {"B": 2.98, "Mg": 8.56, "N": 3.14, "O": 59.66, "Si": 25.67}, "method": "One cell of this glass, which learned potentials quenched from the melt and DFT then relaxed. One cell's values scatter about the glass's. Springs kept the hot anions from pairing. So fast a quench leaves more disorder than a real glass has, and the composition may really crystallise or unmix. VASP then calculated the cells in r²SCAN+rVV10 at one k-point, without spin. A cell counts as relaxed if no force is over 0.15 eV/Å. A learned potential proposes how the ions follow a strain or a field, and directions in which it slides are pinned. That can leave one cell's modulus a fifth too high. The moduli are Voigt's averages, an upper bound. Neighbours are counted within 1.32 times the cation's usual distance to its three nearest anions, and their means are over the cations. The mean bond length averages each kind of bond's median. The formation energy is from the elements' crystals and molecules, whose runs had their own cutoff and k-meshes, with no correction. The electrons' responses are plain r²SCAN's. The spectrum is of independent electrons on a finer mesh, with the empty bands raised by HSE06's shift. Tauc's line is fitted where α is 30,000 to 200,000 per cm, and no gap is given where it ends well below the cells' lowest transitions. The index is at 633 nm, from ε∞ in a finite field, with that spectrum's dispersion.", "check_against_measurements": {"summary": "Against measurements on dense films and bulk glasses of oxides and oxynitrides, this method's mean error, and its root-mean-square error in a change, were: density 1% low and 5% (45 cases); Young's modulus 18% low and 21% (29 cases); index 1% high and 3% (34 cases); dielectric constant κ 3% low and 37% (76 cases); Tauc gap 13% low and 23% (31 cases, and 1 with no value). Over amorphous materials of all sorts, they were 1% high and 2% for 50 bond lengths, and 1% high and 13% for 53 coordination numbers. No formation energy or thermal conductivity was compared.", "properties": {"density": {"bar": "met", "least_change_taken_as_resolved": "12%"}, "Young's modulus": {"bar": "missed, with an error in a change of 21% (23% among films), against a bar of 11% and 64% for predicting no change", "least_change_taken_as_resolved": "26%"}, "refractive index": {"bar": "missed, with an error in a change of 4.1% among films, against a bar of 3.5% and 19% for predicting no change", "least_change_taken_as_resolved": "7%"}, "dielectric constant κ": {"bar": "missed, with an error in a change of 37% (45% among films), against a bar of 15% and 90% for predicting no change", "least_change_taken_as_resolved": "57%"}, "Tauc gap": {"bar": "missed, with an error in a change of 23%, against a bar of 9% and 39% for predicting no change", "least_change_taken_as_resolved": "26%"}, "mean bond length": {"bar": "missed, with an error in a change of 2.7% among films, against a bar of 2% and 22% for predicting no change", "least_change_taken_as_resolved": "4%"}, "mean coordination number": {"bar": "missed, with an error in a change of 13% (15% among films), against a bar of 10% and 69% for predicting no change", "least_change_taken_as_resolved": "17%"}}}, "atoms_in_the_cell": {"B": 3, "Mg": 8, "N": 3, "O": 58, "Si": 25}, "density_g_per_cm3": 2.352, "youngs_modulus_gpa": 67.834, "mean_coordination": 3.944, "mean_bond_length_angstrom": 1.696, "formation_energy_ev_per_atom": -2.814, "static_dielectric_constant": 5.25, "refractive_index": 1.522, "tauc_gap_ev": 6.255, "bulk_modulus_gpa": 47.703, "shear_modulus_gpa": 26.854, "electronic_dielectric_constant": 2.287, "hse06_gap_between_levels_at_gamma_ev": 4.563, "failures": [], "structure_from_the_learned_potential": {"cubic_cell_side_angstrom": 11.023, "positions_angstrom": {"B": [[10.536, 3.587, 6.731], [6.989, 7.863, 1.65], [10.156, 7.365, 5.256]], "Mg": [[7.327, 8.533, 9.647], [4.91, 4.048, 1.121], [5.519, 3.43, 8.898], [4.979, 0.052, 9.967], [4.488, 7.087, 5.152], [10.177, 3.293, 2.468], [1.984, 2.895, 1.961], [2.22, 6.119, 2.378]], "N": [[1.913, 3.462, 9.774], [6.66, 3.684, 4.343], [5.821, 8.66, 2.204]], "O": [[3.156, 9.19, 2.362], [6.82, 10.419, 9.674], [3.303, 4.056, 7.652], [5.07, 0.057, 1.17], [3.879, 7.358, 0.75], [0.992, 5.355, 3.519], [0.688, 9.963, 2.825], [2.495, 0.652, 2.186], [2.666, 10.481, 4.59], [3.289, 0.769, 10.634], [9.844, 7.11, 3.963], [3.889, 6.843, 3.268], [9.768, 0.433, 1.937], [7.304, 5.799, 6.122], [10.462, 7.209, 10.03], [4.87, 5.142, 5.833], [0.273, 3.14, 0.902], [10.829, 1.833, 9.676], [9.017, 5.952, 8.183], [0.945, 10.571, 8.731], [2.557, 6.143, 9.896], [6.631, 4.351, 1.658], [8.038, 1.401, 8.352], [7.345, 10.941, 2.366], [5.129, 10.85, 3.762], [4.612, 8.894, 5.493], [6.603, 3.406, 7.046], [3.637, 10.366, 8.351], [2.453, 3.938, 5.205], [4.48, 4.315, 10.253], [7.399, 3.694, 9.368], [10.122, 8.887, 1.079], [8.335, 2.445, 2.441], [0.632, 3.282, 7.456], [10.51, 4.56, 9.802], [1.292, 7.328, 0.888], [5.017, 1.535, 8.595], [9.215, 7.592, 6.203], [4.472, 0.509, 6.159], [2.738, 4.713, 1.093], [7.632, 7.104, 2.62], [8.871, 4.748, 3.058], [7.338, 7.899, 0.387], [2.736, 6.35, 6.296], [7.987, 1.234, 0.091], [2.537, 1.601, 7.629], [9.464, 10.643, 9.643], [7.179, 7.786, 7.944], [0.756, 2.799, 3.52], [3.942, 2.491, 1.621], [1.939, 8.496, 7.51], [10.738, 4.169, 5.511], [0.556, 10.837, 0.239], [9.963, 6.326, 1.458], [2.469, 8.813, 10.043], [0.473, 7.469, 5.571], [0.593, 6.193, 7.908], [9.285, 3.369, 7.202]], "Si": [[3.701, 0.999, 1.104], [9.042, 6.354, 2.8], [5.857, 10.353, 2.423], [2.224, 9.598, 8.647], [8.283, 1.012, 1.663], [2.565, 7.443, 10.838], [8.102, 6.815, 7.126], [2.066, 3.047, 8.132], [7.94, 3.017, 8.055], [4.266, 8.016, 2.214], [3.325, 4.808, 6.225], [10.793, 10.29, 1.537], [7.412, 3.841, 2.923], [10.395, 5.946, 8.977], [1.376, 7.143, 6.857], [8.04, 0.456, 9.659], [3.956, 0.824, 7.638], [10.666, 7.455, 0.587], [0.3, 3.248, 10.333], [6.478, 4.429, 5.751], [0.981, 4.088, 4.462], [2.239, 10.33, 3.056], [10.977, 0.223, 9.812], [2.929, 4.64, 10.481], [4.259, 10.361, 5.058]]}}, "structure_relaxed_by_dft": {"cubic_cell_side_angstrom": 11.026, "positions_angstrom": {"B": [[10.54, 3.576, 6.737], [6.989, 7.87, 1.653], [10.158, 7.373, 5.247]], "Mg": [[7.291, 8.517, 9.644], [4.886, 4.093, 1.149], [5.547, 3.442, 8.929], [4.985, 0.06, 9.984], [4.476, 7.09, 5.147], [10.175, 3.28, 2.473], [1.983, 2.905, 1.962], [2.208, 6.13, 2.378]], "N": [[1.915, 3.462, 9.784], [6.682, 3.661, 4.354], [5.817, 8.661, 2.222]], "O": [[3.147, 9.187, 2.377], [6.811, 10.407, 9.666], [3.298, 4.076, 7.66], [5.072, 0.064, 1.175], [3.88, 7.368, 0.752], [0.987, 5.34, 3.509], [0.683, 9.983, 2.833], [2.506, 0.655, 2.202], [2.669, 10.485, 4.607], [3.281, 0.753, 10.641], [9.856, 7.104, 3.952], [3.88, 6.834, 3.27], [9.772, 0.445, 1.919], [7.317, 5.786, 6.12], [10.472, 7.219, 10.024], [4.875, 5.142, 5.825], [0.271, 3.152, 0.91], [10.823, 1.837, 9.689], [9.042, 5.951, 8.161], [0.943, 10.581, 8.726], [2.56, 6.15, 9.896], [6.624, 4.361, 1.666], [8.028, 1.387, 8.345], [7.351, 10.934, 2.358], [5.129, 10.851, 3.767], [4.612, 8.895, 5.507], [6.601, 3.417, 7.066], [3.64, 10.378, 8.356], [2.455, 3.946, 5.207], [4.489, 4.324, 10.263], [7.437, 3.688, 9.38], [10.122, 8.889, 1.083], [8.325, 2.447, 2.421], [0.629, 3.275, 7.471], [10.521, 4.569, 9.801], [1.287, 7.333, 0.885], [5.023, 1.547, 8.619], [9.207, 7.597, 6.186], [4.487, 0.515, 6.17], [2.738, 4.727, 1.094], [7.637, 7.097, 2.613], [8.874, 4.74, 3.062], [7.33, 7.927, 0.387], [2.744, 6.358, 6.293], [7.972, 1.219, 0.081], [2.549, 1.613, 7.626], [9.467, 10.644, 9.644], [7.176, 7.768, 7.942], [0.755, 2.784, 3.525], [3.939, 2.503, 1.609], [1.948, 8.506, 7.508], [10.753, 4.169, 5.52], [0.561, 10.831, 0.235], [9.964, 6.319, 1.45], [2.472, 8.821, 10.042], [0.472, 7.479, 5.578], [0.613, 6.194, 7.91], [9.287, 3.347, 7.195]], "Si": [[3.698, 1.004, 1.106], [9.047, 6.345, 2.797], [5.858, 10.354, 2.428], [2.227, 9.61, 8.647], [8.279, 1.01, 1.654], [2.566, 7.452, 10.84], [8.112, 6.81, 7.114], [2.069, 3.055, 8.14], [7.945, 3.005, 8.053], [4.264, 8.016, 2.223], [3.332, 4.813, 6.228], [10.795, 10.295, 1.536], [7.412, 3.838, 2.925], [10.41, 5.952, 8.973], [1.385, 7.153, 6.857], [8.035, 0.441, 9.652], [3.97, 0.835, 7.648], [10.664, 7.456, 0.584], [0.299, 3.255, 10.339], [6.484, 4.421, 5.751], [0.981, 4.078, 4.462], [2.238, 10.336, 3.071], [10.979, 0.226, 9.814], [2.932, 4.645, 10.479], [4.265, 10.367, 5.07]]}}, "run_times": ["melt and quench on the learned potential PET-MAD-S 1.6 (with VASP's single points, to correct its pressure), 6 runs (97 to 102 atoms): 2,776 to 3,602 s each on 4 vCPUs (Intel Xeon).", "r²SCAN+rVV10 relaxation in VASP, 6 runs (97 to 102 atoms): 209 to 412 s each on 16 vCPUs (AMD EPYC, Intel Xeon).", "r²SCAN response to a field in VASP, 4 runs (97 to 102 atoms): 581 to 1,886 s each on 16 vCPUs (AMD EPYC, Intel Xeon).", "r²SCAN+rVV10 force constants in VASP, 4 runs (97 to 102 atoms): 391 to 982 s each on 16 vCPUs (AMD EPYC, Intel Xeon).", "r²SCAN+rVV10 elastic constants in VASP, 6 runs (97 to 102 atoms): 545 to 1,047 s each on 16 vCPUs (AMD EPYC, Intel Xeon).", "HSE06 levels in VASP, 4 runs (97 to 102 atoms): 104 to 149 s each on 16 vCPUs (AMD EPYC, Intel Xeon).", "r²SCAN optical spectrum in VASP, 4 runs (97 to 102 atoms): 282 to 427 s each on 16 vCPUs (AMD EPYC, Intel Xeon)."]}